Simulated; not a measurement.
{"formula": "MnNbRhSe4", "space_group": "Cm", "property": "band gap", "method": {"name": "HSE06, without phonons or spin–orbit coupling", "program": "dft", "known_error": "In our tests HSE06 left no gap in two magnets that are measured to have one of about 1 eV or more."}, "notes": ["The calculation keeps the crystal's symmetry, so it could miss a gap that needs orbitals or charges to order, or atoms to pair.", "The remaining notes are on the crystal's structure and ground state.", "Without a U, r²SCAN can turn an insulating sulfide or selenide with moments into a metal, as r²SCAN did GaV₄S₈ in our tests, though most such metals had no gap in HSE06 either.", "r²SCAN can give a metal moments that are too large, or that the real one lacks, and can choose the wrong order."], "caution": "The crystal's structure or ground state is in some doubt; see the notes after the results.", "values": {"band_gap_eV": 0.0}, "structure": {"cell": {"a": 14.456, "b": 3.524, "c": 6.658, "beta": 121.27}, "sites": [["Mn", "2a", 0, 0, 0], ["Rh", "2a", 0.2249, 0, 0.3421], ["Nb", "2a", 0.7442, 0, 0.7038], ["Se", "2a", 0.0957, 0, 0.4897], ["Se", "2a", 0.3682, 0, 0.0306], ["Se", "2a", 0.64, 0, 1.0103], ["Se", "2a", 0.8618, 0, 0.5304]], "relaxed_in": "r²SCAN", "starting_structure": "a calculated one from the Open Quantum Materials Database"}, "ground_state": {"method": "r²SCAN", "program": "dft", "energy_above_hull_meV_per_atom": 84, "band_gap_eV": 0.0, "magnetic_order": "antiferromagnetic"}, "notes_on_the_results": {"notes": ["The valence and conduction bands overlap, by at least 0.13 eV.", "The remaining notes are on the crystal's structure and ground state.", "The crystal's relaxation moved far from the starting structure."]}, "run_times": {"this_property": ["HSE06 single point with band energies, 2 runs (14 atoms, 4×4×4 k-mesh, bands at 5 k-points, spin-polarised): 81 to 90 s each on 32 vCPUs (AMD EPYC).", "PBEsol+U single point, 2 runs (14 atoms, 8 k-points, spin-polarised): 16 to 18 s each on 4 vCPUs (AMD EPYC).", "PBEsol+U search for the lowest filling of the orbitals (14 atoms, 8 k-points, spin-polarised, light settings): 1.7 min on 4 vCPUs (AMD EPYC).", "Together these used 1.7 vCPU-hours."]}}